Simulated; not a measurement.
{"formula": "Sr2Cr3As2O2", "space_group": "I4/mmm", "property": "magnetocrystalline anisotropy and orbital moments", "method": {"name": "r²SCAN with spin–orbit coupling, in the projected form, by second variation, summed by tetrahedra", "program": "dft", "known_error": "On 20 ferromagnetic metals in our tests, given their measured structures and orders, it had the measured easy direction for 16 and the anisotropy constant within a factor of two for 10, but another order can reverse its sign. r²SCAN has no unique form for spins that can tilt. On 60 random magnets with small cells, in the DFT code but with smearing, older PAW data and coarser k-meshes, the spin–orbit part in its multicollinear form, which we trust less, differed from the projected form's by a median of 21%, and had the other sign for 6. In the projected form, second variation came within 10% of self-consistent runs for 56 of the 58 of those that had both."}, "notes": ["These values belong to the calculated collinear order, which may well not be the real one, and another order would have others.", "The anisotropy is for 0 K, and includes the dipolar energy. We haven't tested the orbital moments against measurements.", "The remaining notes are on the crystal's structure and ground state.", "r²SCAN can give a metal moments that are too large, or that the real one lacks, and can choose the wrong order.", "r²SCAN's large moments on Cr made several metals' volumes over 5% too large in our tests."], "structure": {"cell": {"a": 4.043, "c": 18.725}, "sites": [["Sr", "4e", 0, 0, 0.4118], ["Cr", "2a", 0, 0, 0], ["Cr", "4d", 0, 0.5, 0.25], ["As", "4e", 0, 0, 0.1678], ["O", "4c", 0, 0.5, 0]], "relaxed_in": "r²SCAN", "starting_structure": "a calculated one from the Open Quantum Materials Database"}, "values": {"anisotropy_constant_MJ_per_m3": 0.52, "anisotropy_energy_meV_per_magnetic_atom": 0.17, "easy_axis": "c", "hard_axis": "a", "direction_is_clear_of_the_k_point_error": true, "orbital_moments_μB": {"spins along c": {"Cr1": -0.027, "Cr2": -0.008}, "spins along b": {"Cr1": -0.02, "Cr2": -0.011}}}, "ground_state": {"method": "r²SCAN", "program": "dft", "energy_above_hull_meV_per_atom": 0, "magnetic_order": "antiferromagnetic"}, "notes_on_the_results": {"notes": ["In the calculated order, spins are opposed in all of the Cr2–Cr2 pairs at 2.86 Å and in none of the Cr1–Cr1 pairs at 4.04 Å. An element's sites are numbered as they come in the structure. The real crystal's pattern can be another.", "Spin–orbit coupling is added to the collinear state by second variation. In r²SCAN the spin moments within atomic spheres are Cr1 ±2.76, Cr2 ±3.14, O ±0.05 μB.", "The easiest direction is c. Spins along b cost 0.167 meV per magnetic atom more, and along a, the hardest, 0.229. The barrier between the first two is K = 0.52 MJ/m³, to within about 0.01 from the k-points and how they are summed. The order has less symmetry than the crystal, and these directions are for one of its domains.", "In meV per magnetic atom, the energy along b less that along c is made of +0.157 from spin–orbit coupling in second variation with smearing, +0.002 from removing the smearing and +0.008 from the dipolar fields between the atoms (without a sample's shape). Half the change in each element's spin–orbit energy is Sr −0.003, Cr +0.085, As +0.073, O +0.002. That splits what two elements cause together equally between them, and would add up to the first part if second order were exact.", "Orbital moments are means over a site's atoms, projected on orthogonalised (Löwdin) atomic orbitals, in second variation, and positive where parallel to the atom's spin.", "The dipolar part is summed over the spin density of the run without spin–orbit coupling. It leaves out each atom's field on itself, taking an atom to be all the points that lie nearest to it. With touching spheres as the atoms, it would be +0.019 meV per magnetic atom, in place of +0.008.", "In its projected form, r²SCAN sees the spin density only along the direction that is being tested, so a tilt of the spins away from that direction has no exchange field.", "The finest k-mesh has 1,344 points. The directions' energies are summed on it by tetrahedra, which have no smearing but converge more slowly with the k-mesh. The density, the spin and orbital moments and the elements' shares have a Gaussian smearing of 0.1 eV. The PAW data and the cutoff, of 594 eV, are the defaults of the DFT code."]}, "run_times": {"this_property": ["r²SCAN single point (18 atoms, 168 k-points, spin-polarised): 72 s on 8 vCPUs (Intel Xeon).", "NumPy and SciPy, dipolar sum over the spin density: 14 s on 8 vCPUs (Intel Xeon).", "r²SCAN single point with force-theorem magnetic anisotropy, continued from the converged state (18 atoms, 168 k-points, 1,344-point k-mesh for the non-self-consistent bands, spin-polarised): 16 min on 8 vCPUs (Intel Xeon).", "Together these used 2.3 vCPU-hours."]}}